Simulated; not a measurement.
{"formula": "LaMgPdGe2", "space_group": "I-4m2", "property": "surface energy and work function", "of": {"face": "(0 0 1)", "terminations": ["half a plane of Ge, with La at 1.25 Å beneath it as cut", "half a plane of Ge, with MgPd at 1.54 Å beneath it as cut"]}, "method": {"name": "r²SCAN on a slab", "program": "dft", "known_error": "In our r²SCAN tests, work functions were 0.2 eV too low on average and up to 0.7 (37 faces of 16 crystals), and five elements' mean surface energies within 21% of measurement; compounds' are untested."}, "notes": ["The surface stress is rough: in our test on one face of a metal, it went from 0.8 to 1.9 N/m with the mesh and the thickness.", "The cut leaves half of one plane on each side, and a face that ends in a whole plane can have very different values.", "The cut breaks 11.0 La–Ge (3.26 Å), 11.0 La–Mg (3.51 Å), 11.0 La–Pd (3.51 Å), 5.5 Mg–Ge (2.63 Å), 5.5 Pd–Ge (2.63 Å) and 2.7 Ge–Ge (2.49 Å) bonds per nm², for the two new faces together.", "The slab's two sides differ, so its energy and stress are their means, and any pair of numbers is in the order of the terminations.", "The slab is bare and stoichiometric. A learned potential (PET-OMat) chose its cut and starting positions, from which r²SCAN relaxed it, with its middle held. A reconstruction may have been missed, and no other thickness was tried."], "values": {"mean_surface_energy_J_per_m2": 1.17, "work_function_eV": [3.98, 4.26], "mean_tensile_surface_stress_averaged_over_directions_N_per_m": 1.1, "outer_atoms_move_out_from_slab_middle_A": [{"Ge": -0.15}, {"Ge": -0.55}]}, "structure": {"cell": {"a": 4.265, "c": 11.148}, "sites": [["La", "2a", 0, 0, 0], ["Mg", "2c", 0, 0.5, 0.25], ["Pd", "2d", 0, 0.5, 0.75], ["Ge", "4e", 0, 0, 0.3882]], "relaxed_in": "r²SCAN", "starting_structure": "a calculated one from the Open Quantum Materials Database", "slab": {"atoms": 30, "thickness_A": 16.7, "surface_cell": {"a": 6.03, "b": 6.03, "gamma": 90.0}}}, "ground_state": {"method": "r²SCAN", "program": "dft", "energy_above_hull_meV_per_atom": 0, "magnetic_order": "none"}, "notes_on_the_results": {"notes": ["Another cut of this face gives 1.28 J/m², as the mean of its two sides.", "Another cut of this face gives 1.4 J/m²."]}, "run_times": {"this_property": ["The learned potential PET-OMat, first guess at the structure, which DFT may not use (5 atoms): 8 s on 4 vCPUs (AMD EPYC).", "The learned potential PET-OMat, screening and relaxations of candidate slabs, 3 runs (at most 112 atoms): from 28 s (1 face) to 2.6 min (12 faces) on 16 vCPUs (AMD EPYC), summing to 3.9 min.", "r²SCAN relaxation in a fixed cell, 7 runs (cell with vacuum): from 41 s (15 atoms, 81 k-points, 5 steps) to 5.0 min (60 atoms, 25 k-points, 5 steps) on 16 vCPUs (Intel Xeon), summing to 17 min.", "r²SCAN single point, 10 runs: from 37 s (15 atoms, 169 k-points, cell with vacuum) to 8.8 min (60 atoms, 49 k-points, cell with vacuum) on 16 vCPUs (Intel Xeon), summing to 25 min.", "r²SCAN single point, 3 runs (5 atoms): from 1.7 min (2,028 k-points) to 2.8 min (2,184 k-points) on 4 vCPUs (Intel Xeon), summing to 6.7 min.", "Together these used 13 vCPU-hours.", "These runs were for 7 cuts of its faces together."]}}